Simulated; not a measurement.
{"formula": "TbRhSb", "space_group": "Pnma", "property": "optical response and colour of a metal", "method": {"name": "r²SCAN", "program": "our DFT code", "known_error": "In our tests on 21 metals, its reflectance near 633 nm missed the measured one by 4 percentage points in the median, but by 19 to 28 in copper, TiN and AuAl₂, and in an earlier test by 38 in VN."}, "notes": ["The spectrum is that of independent particles, without local fields or spin–orbit coupling. The free electrons' damping isn't calculated, but taken as 0.1 eV. The transitions between bands are smeared by 0.1 eV, and their lifetimes, which would smooth peaks and dips, are left out.", "A reflectance is a flat surface's at normal incidence, and the colour is that of its mirror reflection in daylight. They and ε are means over polarisations. The film is free-standing and has that mean ε, and the sunlight is AM1.5G. The sphere is far smaller than the wavelength, and a value for a range is a mean over photon energy.", "The 4f electrons of Tb are held in the core, so every transition from or to them is missing.", "The lowest plasmon is taken as the first energy at which ε₁ rises through zero with an ε₂ under 2, or under 5 if that zero is sharp. The strongest peak of energy loss can lie far higher. Over 8 eV ε₁ often grazes zero, so the plasmon can be many eV wide, and another zero could have counted. Its energy hasn't been tested against measurement.", "The remaining notes are on the crystal's structure and ground state.", "Tb is calculated as trivalent, with its 4f electrons held in the core, so their moment and levels are left out. Its PAW file is pslibrary's, regenerated with an added f projector that was set by agreement with VASP.", "The ground state's values with spin–orbit coupling are our DFT code's without it, plus the changes that VASP finds in r²SCAN, since our DFT code can't add it with our PAW files that hold 4f electrons in the core."], "caution": "The crystal's structure or ground state is in some doubt; see the notes after the results.", "values": {"unscreened_plasma_energy_of_free_electrons_eV": 3.69, "least_unscreened_plasma_energy_over_polarisations_eV": 3.18, "polarisation_of_plasmon_and_onset": "along b", "lowest_plasmon_eV": 16.38, "interband_onset_eV": null, "reflectance_percent": {"450 nm": 40, "550 nm": 40, "633 nm": 42, "650 nm": 41}, "permittivity_at_633_nm": {"ε1": 5.5, "ε2": 12}, "interband_ε2": {"0.5 eV": 28, "0.75 eV": 15, "1 eV": 12, "1.25 eV": 17, "1.5 eV": 14, "2 eV": 12, "3 eV": 12, "5 eV": 9.1}, "colour_CIELAB": {"L*": 70, "a*": 1, "b*": 0, "C*": 1}, "sunlight_absorbed_by_an_opaque_piece_percent": 54, "daylight_through_a_10_nm_film_percent": 34, "width_of_hyperbolic_range_eV": 0.0, "absorption_of_a_small_sphere_in_water_um2_per_um3": {"400 to 700 nm": 14, "700 to 1350 nm": 8.1}, "mean_interband_ε2_from_800_to_2500_nm": 16}, "structure": {"cell": {"a": 7.183, "b": 4.54, "c": 7.821}, "sites": [["Tb", "4c", 0.0096, 0.25, 0.2022], ["Rh", "4c", 0.3052, 0.25, 0.9173], ["Sb", "4c", 0.1941, 0.25, 0.5912]], "relaxed_in": "r²SCAN", "starting_structure": "a calculated one from the Materials Project"}, "ground_state": {"method": "r²SCAN", "program": "our DFT code", "energy_above_hull_meV_per_atom": 0, "magnetic_order_without_4f_moments": "none"}, "notes_on_the_results": {"notes": ["The free electrons' plasma energy is 3.69 eV (3.4 along a, 4.4 along b and 3.2 along c). The plasmon is given for light polarised along b, where the crystal conducts best. That polarisation's ε₁ first rises through zero at 1.39 eV, but with an ε₂ of 9.7 that is too damped to count as a plasmon. The lowest zero that is sharp, or has little loss, is the plasmon at 16.38 eV.", "Up to 8 eV, the mean ε₂ of the transitions between bands has a local peak of 18 at 1.3 eV. For light polarised along b, the ε₂ of the transitions between bands is already over 1 at 0.3 eV, the lowest energy that is looked at, so no onset is given. A clear window, in which it stays under 1 just above the plasmon, is looked for only where the plasmon lies under 5 eV.", "At 633 nm, by axis, ε is −0.44 + 16i along a, 7.4 + 8.6i along b and 9.5 + 13i along c. Depending on the polarisation, it reflects 51% along a, 34% along b and 40% along c, a contrast of 17 points.", "The absorption of a small sphere of it in water has no strong, clear peak between 0.5 and 5 eV, but rises to 45 μm² per μm³ by 5 eV. The sphere's plasmon needs ε₁ near −3.5 and a small ε₂.", "From 0.85 eV to 1.39 eV, ε₁ is negative for one polarisation and positive for another, and that is the widest of several such stretches. But to count as hyperbolic it has to be larger in size than ε₂ in both, and no such range is 0.05 eV wide. Within that stretch it comes nearest at 0.99 eV, where ε is 7.9 + 11i along a, −9.0 + 13i along b and −0.63 + 16i along c.", "The remaining notes are on the crystal's structure and ground state.", "Learned potentials relaxed some other structures of this formula and put them higher, and DFT didn't calculate them, so one may still be lower."]}, "run_times": {"this_property": ["Our DFT code, r²SCAN single point with independent-particle optics (12 atoms, 224 k-points, 113 empty bands): 80 min on 4 vCPUs (AMD EPYC)."]}}